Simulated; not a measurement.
{"property": "core-level binding energies and their shifts (XPS)", "surface": "Ge(100)-(2×1), with one Cl on each dimer atom", "species": "The face's own top atoms, with nothing added.", "structure_from": "r²SCAN+rVV10 in our DFT code relaxed it.", "series": ["Core levels of the Cl-ended (100) faces of Si and Ge, changing the share of Ge", "Core levels of Ge(100), changing how the surface is ended"], "slab": "The slab was cut from the bulk crystal, with 7 atomic layers and an H-capped back. The lowest 2 layers and their H are held. Here its cell has 56 Ge, 16 H and 8 Cl in all, on 1.28 nm².", "definition": "A binding energy is the energy that takes one electron out of that atom's core shell, with the other electrons relaxed and the nuclei held, as in the main line of an X-ray photoelectron spectrum (XPS). It counts from the clean face's vacuum level, with the substrate's own lines held where they are on the clean face, as spectra are aligned in practice. A measured spectrum counts from the sample's Fermi level, and so lies several eV lower, so it's the distances between the lines here, the substrate's included, that compare with one. A shift is this line less the other, so that a positive one is a higher binding energy. Its initial-state part is the change in the depth of the shell's Kohn–Sham level without a hole, and its final-state part is the rest, which is negative where the hole is better screened. Satellites, multiplets and vibrations are left out.", "method": "Plane-wave PAW DFT in VASP 6.6.1, in r²SCAN, HSE06 and PBEsol, all on that one structure, with a cutoff of 450 eV, real-space projectors, Gaussian smearing of 0.05 eV, a shifted 2×2 mesh, and the Coulomb kernel cut off across the vacuum. The PAW files are Ge_d, H and Cl_GW. Each energy is the difference of two self-consistent total energies, with and without the hole (ΔSCF). The hole is spherical and has no spin, and the rest of the core is frozen. The runs have no spin. The electron leaves the slab. Our own classical correction turns the thin slab, with a hole in every cell, into a thick solid with one hole. It treats the hole as a charge in a layered dielectric (after Komsa and Pasquarello, Phys. Rev. Lett. 110, 095505, 2013), whose permittivity is the slab's own answer to a field in r²SCAN. With a hole the bands' fillings are held, with few or no empty bands, so VASP's warnings of too few bands and of their order are expected. The energy is minimised until a step gains under 3 meV, or for at most 16 steps (twice, if those still gain over 30), in PBEsol from the ground state's orbitals, and then in each other functional from the last one's. That aims at the state which grows out of the ground state, though where the hole pulls an empty level down, electrons can drift into it. Ge's 3d shell is in the valence, so a hole in its 3p shell stands in for one in 3d. HSE06 took one point of that mesh, plus r²SCAN's change from there to the whole mesh. Charges are Bader's, from critic2, and count the hole's own. They're only a rough guide to a shift, since a hole makes its atom's basin swell, and the border between two atoms of one element moves easily. A bond here is a distance within about 0.4 Å of the sum of two covalent radii.", "scale": "The calculation gives only differences, so each functional is made to match one measured line of each element, which no shift depends on: Cl 2p3/2 at 207.39 eV in HCl gas (as given by Beach, 1985); Ge 3d5/2 at 36.85 eV in GeH4 gas (our estimate from the unresolved doublet's 36.9 eV in Perry and Jolly, 1973, on a later calibration).", "known_errors": "Our lab check was on bare and ended faces of Si, Ge, diamond and SiC, small organic molecules on Si and Ge, and bare III–V faces. r²SCAN missed 31 measured shifts between two lines of one element in one sample by 0.12 eV on average, or 25% of their mean size (HSE06 by 0.12 eV and PBEsol by 0.14 eV), and by 0.6 at most, and had the right sign in 24 of the 25 of 0.2 eV or more. It missed 6 distances between lines of unlike elements by 0.17 eV on average, or 0.06% (HSE06 by 0.16 eV and PBEsol by 0.24 eV), and by 0.3 at most. In a change of those from one species or surface to another it missed by 0.23 eV, or 25% of the changes' mean size. That met our own marks. On the molecules by which we chose the PAW files, r²SCAN's shifts differed on average from those of all-electron PySCF, whose whole core relaxes, by 0.09 eV for Cl (3%; 7 molecules; 0.03 eV in the final-state part alone) and 0.04 eV for Ge (1%; 5 molecules; 0.10 eV in the final-state part alone). In tests on a few insulators and semiconductors, a line moved by 0.03 eV on average and 0.16 at most with the holes twice as far apart, at the same coverage (21 holes, in PBEsol); by 0.03 eV on average and 0.10 at most with a thicker slab (9 holes, in PBEsol); by 0.01 eV on average and 0.08 at most with a finer k-mesh (15 holes, in PBEsol); by 0.03 eV on average and 0.13 at most with a cutoff of 600 eV and exact projectors (9 holes, in r²SCAN). A line also depends on its structure: bonds 0.02 Å shorter moved one molecule's Hf 4f by 0.22 eV.", "substrate": {"about": "Its own lines are of a hole on one atom near the clean slab's middle, which is only 6 Å under its outermost atoms, moved by their initial-state shifts to the mean of that element's atoms there.", "binding_energy_eV": {"Ge 3d5/2": {"r²SCAN": 35.24, "HSE06": 35.37, "PBEsol": 35.2}}, "standard_deviation_of_those_atoms'_levels_in_r²SCAN_eV": {"Ge": 0.1}, "electronic_permittivity_in_the_slab's_middle_in_r²SCAN": 14.2}, "lines": [{"line": "Cl 2p3/2", "atom": "Cl1", "which_is": "Cl bonded to Ge", "atoms_like_it_with_itself": 8, "bond_lengths_ang": {"Ge": [2.15]}, "height_over_the_clean_face's_outermost_heavy_atom_ang": 0.0, "binding_energy_eV": {"r²SCAN": 204.36, "HSE06": 204.37, "PBEsol": 204.3}, "in_r²SCAN": {"bader_charge_without_and_with_the_hole_e": [-0.5, 0.1], "correction_for_the_hole's_images_already_included_eV": 2.49}}, {"line": "Ge 3d5/2", "atom": "Ge2", "which_is": "Ge bonded to Cl and 3 Ge", "atoms_like_it_with_itself": 8, "bond_lengths_ang": {"Cl": [2.15], "Ge": [2.45, 2.45, 2.52]}, "height_over_the_clean_face's_outermost_heavy_atom_ang": -2.0, "binding_energy_eV": {"r²SCAN": 35.76, "HSE06": 35.89, "PBEsol": 35.68}, "shifts": [{"from": "the substrate's own line", "eV": {"r²SCAN": 0.52, "HSE06": 0.53, "PBEsol": 0.48}, "initial-state_part_in_r²SCAN_eV": 0.31, "final-state_part_in_r²SCAN_eV": 0.21}], "in_r²SCAN": {"bader_charge_without_and_with_the_hole_e": [0.51, 0.24], "correction_for_the_hole's_images_already_included_eV": 2.32}}, {"line": "Ge 3d5/2", "atom": "Ge3", "which_is": "Ge bonded to 4 Ge", "atoms_like_it_with_itself": 8, "bond_lengths_ang": {"Ge": [2.45, 2.45, 2.46, 2.47]}, "height_over_the_clean_face's_outermost_heavy_atom_ang": -3.3, "binding_energy_eV": {"r²SCAN": 35.17, "HSE06": 35.3, "PBEsol": 35.14}, "shifts": [{"from": "the substrate's own line", "eV": {"r²SCAN": -0.07, "HSE06": -0.07, "PBEsol": -0.06}, "initial-state_part_in_r²SCAN_eV": -0.09, "final-state_part_in_r²SCAN_eV": 0.02}], "in_r²SCAN": {"bader_charge_without_and_with_the_hole_e": [-0.01, -0.36], "correction_for_the_hole's_images_already_included_eV": 2.26}}], "agreement_of_the_functionals": {"shifts_whose_sign_they_agree_on": 1, "shifts_whose_sign_they_disagree_on": 0, "other_shifts_within_0.1_eV_of_zero_in_one_or_more": 1, "their_mean_span": "0.03 eV, or 10% of the shifts' mean size"}, "structure": {"about": "In Å, with z along the outward normal. The atoms with lines are numbered, and the slab's nearest atoms follow.", "cell_ang": [[11.313, 0.0, 0.0], [0.0, 11.313, 0.0], [0.0, 0.0, 22.0]], "atoms": ["Cl1 0.00 0.00 0.00", "Ge2 -0.52 0.52 -2.02", "Ge3 -1.48 -1.36 -3.27", "Ge 1.35 1.47 -3.27", "Ge -3.35 -2.31 -2.02", "Ge -2.83 0.00 -4.82", "Ge 0.00 -2.83 -4.59", "Ge -2.30 2.30 -2.02"]}, "run_times": ["the ground state of a slab in VASP, in PBEsol and then r²SCAN, with its answer to a field (80 atoms): 1,026 s on 16 vCPUs (AMD EPYC).", "the ground state of a slab in VASP, in PBEsol and then r²SCAN and then HSE06 (80 atoms): 3,380 s on 16 vCPUs (AMD EPYC).", "a core hole of a slab in VASP, in PBEsol and then r²SCAN, 4 runs (80 atoms): 404 to 546 s each on 16 vCPUs (AMD EPYC, Intel Xeon).", "a core hole of a slab in VASP, in PBEsol and then r²SCAN and then HSE06, 4 runs (80 atoms): 1,770 to 2,861 s each on 16 vCPUs (AMD EPYC, Intel Xeon)."]}